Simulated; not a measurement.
{"formula": "C8H20N14Ni", "space_group": "P-1", "property": "relaxed structure and formation energy", "method": {"name": "r²SCAN+rVV10", "program": "dft", "known_error": "On molecular and organic crystals with hydrogen in our tests, none with a Hubbard U, it put 14 formation energies 0.1 eV per atom below their measured enthalpies, and made volumes 5% too small, on average. Its competing phases and elements may have used one too. Put on one zero, their energies agreed within 0.13 meV per atom in nine of ten, but about one magnetic run in fifty ended in another state."}, "notes": ["The hull is built from a list of measured and predicted phases of these elements, in the same method. Most of those were relaxed by a learned potential and then loosely by DFT, which in a few left the potential's cell as it was.", "In our tests the cohesive energies of 22 transition metals missed by 0.4 eV per atom on average, and a compound carries its elements' errors in proportion.", "The formation energy leaves out zero-point energy, which matters with so much hydrogen, and in our tests those of compounds rich in N–H bonds lay 0.06 to 0.19 eV per atom below their measured enthalpies.", "An organic compound can lie far above the hull and still keep, since its bonds change only over high barriers.", "The groups are judged by their atoms' distances, and leave out bonds to metals.", "A label such as C1 counts that element's sites, in the structure's order.", "Our list of phases has no other structure of this formula, so none was compared.", "Without a U, the gap in r²SCAN+rVV10 of a compound with moments on an open d shell can be several times too narrow.", "r²SCAN+rVV10 can choose the wrong magnetic order, or give one to a crystal that really has none."], "caution": "Some of these results are doubtful; see the notes after them.", "structure": {"cell": {"a": 6.69, "b": 8.062, "c": 8.139, "alpha": 114.18, "beta": 113.6, "gamma": 97.9}, "sites": [["Ni", "1a", 0, 0, 0], ["C", "2i", 0.0583, 0.2373, 0.4855], ["C", "2i", 0.1917, 0.8943, 0.6857], ["C", "2i", 0.1784, 0.3663, 0.4339], ["C", "2i", 0.3478, 0.6306, 0.0959], ["N", "2i", 0.1694, 0.7845, 0.2272], ["N", "2i", 0.1802, 0.8309, 0.0902], ["N", "2i", 0.2003, 0.0525, 0.8673], ["N", "2i", 0.2505, 0.2582, 0.2847], ["N", "2i", 0.2734, 0.6578, 0.2328], ["N", "2i", 0.2921, 0.7374, 0.006], ["N", "2i", 0.4617, 0.5013, 0.06], ["H", "2i", 0.0561, 0.3303, 0.6266], ["H", "2i", 0.0599, 0.4279, 0.3626], ["H", "2i", 0.1328, 0.1423, 0.8216], ["H", "2i", 0.1608, 0.1495, 0.5224], ["H", "2i", 0.2808, 0.9542, 0.6239], ["H", "2i", 0.2843, 0.8088, 0.7386], ["H", "2i", 0.3117, 0.3507, 0.2456], ["H", "2i", 0.3297, 0.4872, 0.5786], ["H", "2i", 0.3717, 0.1349, 0.9773], ["H", "2i", 0.3886, 0.2261, 0.3602]], "relaxed_in": "r²SCAN+rVV10", "before_relaxation": {"source": "a measured one from the Crystallography Open Database", "space_group": "P-1", "cell": {"a": 6.748, "b": 8.214, "c": 8.285, "alpha": 113.25, "beta": 112.49, "gamma": 97.53}, "sites": [["Ni", "1a", 0, 0, 0], ["C", "2i", 0.0662, 0.2361, 0.4764], ["C", "2i", 0.1782, 0.8842, 0.6804], ["C", "2i", 0.1871, 0.357, 0.4205], ["C", "2i", 0.3455, 0.6304, 0.0947], ["N", "2i", 0.1649, 0.7779, 0.2198], ["N", "2i", 0.1811, 0.8276, 0.0901], ["N", "2i", 0.1891, 0.041, 0.856], ["N", "2i", 0.2479, 0.2457, 0.2679], ["N", "2i", 0.2677, 0.6513, 0.2239], ["N", "2i", 0.2964, 0.7364, 0.0087], ["N", "2i", 0.4599, 0.4988, 0.0576], ["H", "2i", 0.068, 0.3174, 0.5998], ["H", "2i", 0.0893, 0.421, 0.3699], ["H", "2i", 0.1493, 0.126, 0.8188], ["H", "2i", 0.151, 0.1545, 0.5018], ["H", "2i", 0.2527, 0.9345, 0.6225], ["H", "2i", 0.2587, 0.807, 0.7229], ["H", "2i", 0.303, 0.3237, 0.2319], ["H", "2i", 0.3242, 0.4518, 0.5393], ["H", "2i", 0.3363, 0.0957, 0.95], ["H", "2i", 0.3634, 0.2112, 0.3282]]}}, "values": {"formation_energy_eV_per_atom": -0.059, "energy_above_hull_meV_per_atom": 190, "cohesive_energy_eV_per_atom": 4.26, "band_gap_eV": 0.8, "gap_is_direct": false, "least_direct_gap_eV": 0.89, "density_g_per_cm3": 1.8, "volume_Å3_per_atom": 7.96, "magnetic_order": "ferromagnetic", "kind_of_order_is_decided_in_this_method": false, "net_moment_μB_per_formula_unit": 2.0, "covalent_groups_of_non_metals_per_formula_unit": {"C3H10N2": 2, "C2N10": 1}, "dimensions_of_bonding": 1, "is_polar": false, "nearest_neighbours_Å": {"N–H": 1.02, "C–H": 1.09, "N–N": 1.27, "C–N": 1.34, "Ni–N": 2.1}, "neighbours": {"Ni": "6 N (2 at 2.10, 2 at 2.12 and 2 at 2.13 Å) [NiN₆ octahedron]", "C1": "2 H at 1.09 and 1.10 Å (107° apart) and 2 C at 1.52 Å (C–C–C 114°)", "C2 and C3": "2 H at 1.09 to 1.10 Å (108° apart), 1 N at 1.48 Å and 1 C at 1.52 Å (N–C–C 111 to 113°)", "C4": "3 N (1 at 1.34, 1 at 1.35 and 1 at 1.38 Å)", "N1": "2 N at 1.32 and 1.34 Å (109° apart)", "N2": "2 N at 1.32 and 1.34 Å (111° apart) and 1 Ni at 2.10 Å", "N3 and N4": "2 H at 1.02 Å (105 to 106° apart), 1 C at 1.48 Å and 1 Ni at 2.12 to 2.13 Å (C–N–Ni 119 to 122°)", "N5, N6 and N7": "1 N at 1.27 to 1.32 Å and 1 C at 1.34 to 1.38 Å (N–N–C 104 to 114°)", "H1, H2, H4, H5, H6 and H8": "1 C at 1.09 to 1.10 Å", "H3": "1 N at 1.02 Å, facing 1 N at 2.11 Å (N–H···N 136°)", "H7": "1 N at 1.02 Å, facing 1 N at 2.56 Å (N–H···N 140°)", "H9": "1 N at 1.02 Å, facing 1 N at 2.27 Å (N–H···N 139°)", "H10": "1 N at 1.02 Å, facing 1 N at 2.80 Å (N–H···N 140°, beyond van der Waals contact)"}, "lowest_mixture_of_other_formulas": [{"formula": "C3H6N6", "space_group": "P2_1/c", "share_of_atoms": 0.639, "formation_energy_eV_per_atom": -0.23}, {"formula": "NH3", "space_group": "P2_13", "share_of_atoms": 0.279, "formation_energy_eV_per_atom": -0.365, "structure_is_from": "the Materials Project"}, {"formula": "C", "share_of_atoms": 0.058}, {"formula": "Ni", "share_of_atoms": 0.023}], "energy_above_that_mixture_meV_per_atom": 190}, "measured": ["Measured at an unlisted temperature: a = 6.748 Å, b = 8.214 Å, c = 8.285 Å, α = 113.25°, β = 112.49° and γ = 97.53° (Chen et al., RSC Advances, 2015; COD 7235884). The relaxed volume is 6.9% smaller. In the measured cell, the relaxed fractional coordinates put every atom but H within 0.15 Å of its measured place, and every H within 0.33 Å. A measured place of H is often rough, above all where it was found with X-rays, which hardly see H and put it too near the atom that it is bonded to.", "Measured: volume 8.55 Å³/atom (293 K, diffraction)."], "notes_on_the_results": {"notes": ["DFT reaches this structure both by itself and after a learned potential has taken the relaxation's first steps. No distortion of lower symmetry was looked for, except any that an order of spins or orbitals brings, so the crystal may be unstable against one.", "Another state ties with parallel spins, which are shown by convention.", "The lowest orders that were compared lie within 1 meV per magnetic atom of each other, so in this method the crystal would order only below about 10 K, if at all, unless other pairs of spins couple more strongly.", "Its volume ends 7% smaller than in the measured structure from which it began. The calculation leaves out thermal and zero-point expansion.", "The strongest bonds, judged by their lengths, form chains, and the shortest contact between those is H–H at 2.09 Å. Between atoms other than H it is N–N at 3.11 Å.", "The formation energy is relative to ferromagnetic fcc Ni, graphite, N₂ molecules and H₂ molecules.", "The magnetic order is undecided, since the lowest states are too close to rank with confidence.", "The gap depends on the order: in r²SCAN+rVV10 and on the same k-points, another state, with opposed spins and no net moment, has a gap that is 0.08 eV wider.", "The band gap is indirect, from the zone-boundary point k = (0.5, 0, −0.5) to the zone-boundary point k = (0, 0.5, 0). Both edges of the gap belong to the majority spin. The least direct gap within one spin lies at Γ. Here k is in the reciprocal axes of the conventional cell."]}, "run_times": {"relaxation_and_ground_state": ["The learned potential PET-OMat, first guess at the structure, which DFT may not use (43 atoms): 20 s on 4 vCPUs (Intel Xeon).", "r²SCAN+rVV10 single point, 18 runs: from 9 s (43 atoms, 36 k-points, light settings) to 52 s (43 atoms, 192 k-points, spin-polarised) on 16 vCPUs (AMD EPYC), summing to 5.2 min.", "r²SCAN+rVV10 relaxation, 7 runs (spin-polarised): from 15 s (43 atoms, 36 k-points, 2 steps) to 1.8 min (43 atoms, 64 k-points, 16 steps) on 16 vCPUs, summing to 5.8 min.", "r²SCAN+rVV10 single point with band energies, 2 runs (43 atoms, 160 k-points, spin-polarised): 40 s (bands at 37 k-points) and 54 s (bands at 204 k-points) on 16 vCPUs (AMD EPYC).", "Together these used 3.4 vCPU-hours."]}}